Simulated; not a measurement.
{"formula": "CeEuP2", "space_group": "R-3m", "property": "magnetic ground state among collinear orders", "method": {"name": "r²SCAN+rVV10", "program": "dft", "known_error": "On compounds of Ce, Yb and the actinides in our tests, it told rightly whether a magnet has a net moment or is an antiferromagnet in 29 of 41, and gave moments to 30 of 43 that have no magnetic order. Its competing phases and elements may have used any of our builds. Put on one zero, their energies agreed within 0.13 meV per atom in nine of ten, but about one magnetic run in fifty ended in another state."}, "notes": ["The moments are spins alone, and a site's is that within a sphere whose radius is about 0.4 of its atom's shortest bond.", "The polarisation is averaged over about 0.1 eV.", "r²SCAN leaves the 4f electron of trivalent Ce at the Fermi level, which can make an insulator a metal. A partly filled 4f shell has several states in r²SCAN, and a calculation can end in one that is up to 0.1 eV per atom above the lowest. r²SCAN can make the volume of a compound of divalent Eu 5% too small.", "r²SCAN+rVV10 can give a metal moments that are too large, or that the real one lacks, and can choose the wrong order.", "The moment on Ce is the spin alone, without the orbital moment, which opposes the spin and is usually larger."], "caution": "Some of these results are doubtful; see the notes after them.", "structure": {"cell": {"a": 4.14, "c": 20.258}, "sites": [["Ce", "3a", 0, 0, 0], ["Eu", "3b", 0, 0, 0.5], ["P", "6c", 0, 0, 0.2546]], "relaxed_in": "r²SCAN+rVV10", "starting_structure": "a calculated one from the Alexandria database"}, "values": {"magnetic_order": "ferromagnetic", "kind_of_order_is_decided_in_this_method": false, "net_moment_μB_per_formula_unit": 7.0, "magnetisation_T": 0.81, "site_moments_μB": {"Ce": 0.32, "Eu": 6.6, "P": -0.07}, "spin_polarisation_at_fermi_level_percent": 100, "whole_band_gap_of_the_insulating_spin_eV": 0.65, "list_of_orders": [{"order": "parallel spins", "energy_meV_per_magnetic_atom": 0}, {"order": "spins opposed in 1/3 of the Ce–Eu pairs at 4.14 Å and 2/3 of the Ce–Ce pairs at 4.14 Å (0.4 μB on Ce)", "energy_meV_per_magnetic_atom": 3.3}, {"order": "spins opposed in 1/3 of the Ce–Eu pairs at 4.14 Å and 2/3 of the Ce–Ce pairs at 4.14 Å", "energy_meV_per_magnetic_atom": 7.3}]}, "ground_state": {"method": "r²SCAN+rVV10", "program": "dft", "energy_above_hull_meV_per_atom": 0}, "notes_on_the_results": {"notes": ["By their coarse meshes of k-points, the list's energies can be several meV off.", "The magnetic order is undecided, since the lowest states are too close to rank with confidence. One of them has opposed spins and no net moment, and the values are for another.", "This is the lowest state found from seven collinear starts. The list's distances and energies, per Eu, are from rougher runs with fewer k-points, on the structure relaxed from parallel spins. With the two compared states relaxed and with the full k-points, the best other state lies 3.1 meV per Eu higher. The list leaves out further states, from +8.1 up.", "It is a half-metal, with its gap in the minority spin. r²SCAN puts europium's filled 4f states too high, which often closes a gap, and then makes its magnetic order and spin polarisation unreliable. In that functional the crystal's electrons nearly fill whole bands, so the real one may well be a semiconductor."]}}